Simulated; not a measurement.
{"formula": "Hf2AuZn6", "space_group": "P-3m1", "property": "optical response and colour of a metal", "method": {"name": "r²SCAN", "program": "dft", "known_error": "In our tests on 21 metals, its reflectance near 633 nm missed the measured one by 4 percentage points in the median, but by 19 to 28 in copper, TiN and AuAl₂, and in an earlier test by 38 in VN."}, "notes": ["The spectrum is that of independent particles, without local fields or spin–orbit coupling. The free electrons' damping isn't calculated, but taken as 0.1 eV. The transitions between bands are smeared by 0.1 eV, and their lifetimes, which would smooth peaks and dips, are left out.", "A reflectance is a flat surface's at normal incidence, and the colour is that of its mirror reflection in daylight. They and ε are means over polarisations. The film is free-standing and has that mean ε, and the sunlight is AM1.5G. The sphere is far smaller than the wavelength, and a value for a range is a mean over photon energy.", "The lowest plasmon is taken as the first energy at which ε₁ rises through zero with an ε₂ under 2, or under 5 if that zero is sharp. The strongest peak of energy loss can lie far higher. Over 8 eV ε₁ often grazes zero, so the plasmon can be many eV wide, and another zero could have counted. Its energy hasn't been tested against measurement."], "structure": {"cell": {"a": 5.39, "c": 5.752}, "sites": [["Hf", "2d", "1/3", "2/3", 0.1187], ["Au", "1a", 0, 0, 0], ["Zn", "6i", 0.1788, 0.8212, 0.6654]], "relaxed_in": "r²SCAN", "starting_structure": "a calculated one from the Alexandria database"}, "values": {"unscreened_plasma_energy_of_free_electrons_eV": 4.44, "least_unscreened_plasma_energy_over_polarisations_eV": 4.36, "polarisation_of_plasmon_and_onset": "none, as they are those of the mean ε", "lowest_plasmon_eV": 14.06, "interband_onset_eV": null, "reflectance_percent": {"450 nm": 49, "550 nm": 55, "633 nm": 56, "650 nm": 56}, "permittivity_at_633_nm": {"ε1": -3.5, "ε2": 17}, "interband_ε2": {"0.5 eV": 81, "0.75 eV": 62, "1 eV": 37, "1.25 eV": 32, "1.5 eV": 24, "2 eV": 17, "3 eV": 13, "5 eV": 9.3}, "plasmonic_quality_−ε1/ε2_at_633_nm": 0.2, "colour_CIELAB": {"L*": 79, "a*": 1, "b*": 6, "C*": 6}, "sunlight_absorbed_by_an_opaque_piece_percent": 37, "daylight_through_a_10_nm_film_percent": 28, "width_of_hyperbolic_range_eV": 0.0, "absorption_of_a_small_sphere_in_water_um2_per_um3": {"400 to 700 nm": 18, "700 to 1350 nm": 4.8}, "mean_interband_ε2_from_800_to_2500_nm": 45}, "ground_state": {"method": "r²SCAN", "program": "dft", "energy_above_hull_meV_per_atom": 84, "magnetic_order": "none"}, "notes_on_the_results": {"notes": ["The free electrons' plasma energy is 4.44 eV (4.4 across c and 4.6 along c). With the transitions between bands, the lowest plasmon lies at 14.06 eV, where the mean ε₁ rises through zero and ε₂, with the free electrons' part, is 0.85.", "The mean ε₂ of the transitions between bands is already over 1 at 0.3 eV, the lowest energy that is looked at, so no onset is given. A clear window, in which it stays under 1 just above the plasmon, is looked for only where the plasmon lies under 5 eV.", "At 633 nm, depending on the polarisation, it reflects 58% across c and 52% along c, a contrast of 5 points by the unrounded values.", "The absorption of a small sphere of it in water has no strong, clear peak between 0.5 and 5 eV, but rises to 56 μm² per μm³ by 5 eV. The sphere's plasmon needs ε₁ near −3.5 and a small ε₂.", "From 3.00 eV to 4.13 eV, ε₁ is negative for one polarisation and positive for another. But to count as hyperbolic it has to be larger in size than ε₂ in both, and no such range is 0.05 eV wide. Within that stretch it comes nearest at 3.40 eV, where ε is −3.1 + 12i across c and 2.8 + 12i along c."]}, "run_times": {"this_property": ["r²SCAN single point with independent-particle optics (9 atoms, 486 k-points, 128 bands, k·p interpolation between the k-points): 3.1 min on 4 vCPUs (Intel Xeon)."]}}